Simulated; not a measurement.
{"formula": "Rb2U3NbO12", "space_group": "C2/m", "property": "Bader charges", "method": {"name": "r²SCAN+U (U = 1 eV on uranium), with Bader's analysis of the density", "program": "our DFT code", "known_error": "In our tests on over 100 crystals, our DFT code's and VASP's mean charges of an element differed by 0.01 e in the median, and by about 0.3 e at most, in perchlorates, where our DFT code's match a calculation with all the electrons."}, "notes": ["Sites are numbered by element in the order of the structure's list, and are given only where an element's atoms differ by 0.05 e or more.", "A Bader charge is not an oxidation state: in a salt it's usually smaller, and in an alloy it also counts how the atoms share the space.", "Our own script averages the atoms' charges, and gives any maximum of the density on a bond between two like atoms of a non-metal or metalloid to those atoms.", "The values leave out spin–orbit coupling.", "The remaining notes are on the crystal's structure and ground state.", "The ground state's moments on uranium are the spins alone, without the orbital moments that spin–orbit coupling brings. The real moments on uranium, and their order, may be quite different, or they may vanish.", "In our tests on UO₂, CeO₂ and CeF₃, the gap in r²SCAN+U was about 1 to 3 eV too narrow (against the measured gaps in Chen and Kaltsoyannis, J. Phys. Chem. C 126, 11426, 2022; Lukens et al., Chemical Science, 2023; and Itoh et al., Journal of Luminescence, 2009).", "With spin–orbit coupling a gap in r²SCAN+U is usually too narrow, so it needn't be nearer the real one than the gap without.", "r²SCAN+U can choose the wrong magnetic order, or give one to a crystal that really has none.", "With a U, an order of the f orbitals can distort a crystal far more than it really does."], "caution": "The crystal's structure or ground state is in some doubt; see the notes after the results.", "structure": {"cell": {"a": 13.18, "b": 7.933, "c": 7.621, "beta": 123.56}, "sites": [["Rb", "4i", 0.3425, 0, 0.0615], ["U", "2a", 0, 0, 0], ["U", "4f", 0.25, 0.25, 0.5], ["Nb", "2c", 0, 0, 0.5], ["O", "4i", 0.0634, 0, 0.8032], ["O", "4i", 0.3164, 0, 0.5632], ["O", "8j", 0.1209, 0.1776, 0.5583], ["O", "8j", 0.1335, 0.1966, 0.1846]], "relaxed_in": "r²SCAN+U (U = 1 eV on uranium)", "starting_structure": "a calculated one from the Alexandria database"}, "values": {"mean_charges_e": {"Rb": 0.93, "U": 3.01, "Nb": 2.93, "O": -1.15}, "charges_of_unlike_sites_e": {"U1": 2.89, "U2": 3.07, "O1": -1.19, "O2": -1.12, "O3": -1.15, "O4": -1.15}, "mean_basin_volumes_Å3": {"Rb": 31.8, "U": 14.7, "Nb": 8.9, "O": 17.2}}, "ground_state": {"method": "r²SCAN+U", "program": "our DFT code", "energy_above_hull_meV_per_atom": 44, "magnetic_order": "antiferromagnetic", "kind_of_order_is_decided_in_this_method": false}, "notes_on_the_results": {"notes": ["The basins leave out 3% of the cell, where the density is under 0.001 electrons per bohr³.", "The remaining notes are on the crystal's structure and ground state.", "The crystal's relaxation began in space group R-3m with 18 atoms in the primitive cell, and didn't keep that symmetry.", "The magnetic order is undecided, since the lowest states are too close to rank with confidence. The spins lie 7.6 Å or more apart and hardly couple, so they would be paramagnetic at all but the lowest temperatures.", "The ground state's band edges weren't searched for again with spin–orbit coupling, so its gap with that may be too wide."]}, "run_times": {"this_property": ["Our DFT code, r²SCAN+U single point with Bader charges (36 atoms, 64 k-points, spin-polarised): 1.9 min on 16 vCPUs (Intel Xeon)."]}}